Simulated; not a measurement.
{"formula": "CaZnOS", "space_group": "P6_3mc", "property": "relaxed structure and ground state", "method": {"name": "LDA", "program": "dft", "in_general": "The crystal is relaxed with density functional theory in a plane-wave PAW code, using LDA, the local density approximation, with spin. DFT starts from a learned potential's guess (PET-MAD or PET-OMat) where that lies near the starting structure, and from the starting structure too where the guess goes far. A few collinear magnetic orders are tried wherever a moment survives, and the relaxation keeps the starting symmetry unless such an order lowers it. All this is at 0 K, for perfectly ordered crystals, without zero-point energy, spin–orbit coupling, a Hubbard U or long-range dispersion forces.", "caveats": ["Its PAW files were made for PBE, and in tests two programs' LDA formation energies typically differed by 0.01 eV per atom, and by 0.02 in oxides."]}, "values": {"volume_Å3_per_atom": 16.27, "density_g_per_cm3": 3.92, "formation_energy_eV_per_atom": -2.067, "band_gap_eV": 2.84, "least_direct_gap_eV": 2.84, "magnetic_order": "none"}, "structure": {"cell": {"a": 3.685, "c": 11.068}, "sites": [["Ca", "2b", "1/3", "2/3", 0], ["Zn", "2a", 0, 0, 0.2301], ["O", "2a", 0, 0, 0.0607], ["S", "2b", "1/3", "2/3", 0.3122]], "relaxed_in": "LDA", "starting_structure": "a calculated one from the Materials Project", "before_relaxation": {"space_group": "P6_3mc", "cell": {"a": 3.779, "c": 11.515}, "sites": [["Ca", "2b", "1/3", "2/3", 0], ["Zn", "2a", 0, 0, 0.2287], ["O", "2a", 0, 0, 0.0609], ["S", "2b", "1/3", "2/3", 0.3107]]}}, "notes_on_the_results": {"notes": ["Relaxed CaZnOS: space group P6_3mc, 8 atoms in the primitive cell, 16.27 Å³ per atom, 3.92 g/cm³", "Neighbours: Ca has 3 O at 2.23 Å and 3 S at 2.97 Å [CaO₃S₃ octahedron, angles 77 to 111°; 1 more S at 3.46 Å]. Zn has 1 O at 1.87 Å and 3 S at 2.31 Å [ZnOS₃ tetrahedron, angles 106 to 113°]. O has 1 Zn at 1.87 Å and 3 Ca at 2.23 Å. S has 3 Zn at 2.31 Å and 3 Ca at 2.97 Å. The shortest Ca–Zn distance is 3.32 Å, Ca–Ca 3.68 Å and Zn–Zn 3.68 Å.", "Formation energy: −2.067 eV per atom, from fcc Ca (space group Fm-3m), hcp Zn (space group P6_3/mmc), O₂ molecules and orthorhombic S₈ (space group Fddd).", "Magnetism: no moments survive from a start with parallel spins.", "Band gap (LDA): 2.84 eV, direct, at Γ."]}, "run_times": {"this_calculation": ["LDA single point, 2 runs (8 atoms): 7 s (72 k-points, spin-polarised) and 10 s (400 k-points) on 4 vCPUs (Intel Xeon).", "LDA relaxation (8 atoms, 72 k-points, 6 steps): 14 s on 4 vCPUs (Intel Xeon).", "LDA single point with band energies, 2 runs (8 atoms, 72 k-points): 4 s (bands at 3 k-points) and 7 s (bands at 63 k-points) on 4 vCPUs.", "Together these used 2.8 vCPU-minutes."]}}